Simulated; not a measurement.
{"subject": "Diffusion of one P adatom on Ir(110)", "series": ["Adatoms on Ir(110), in which the adatom changes", "P adatoms on metals' fcc (110) faces, in which the substrate's metal changes"], "substrate": "The cell has Ir₈₄ and one adatom, in 10.83 × 11.49 Å at 90°, and is 23.6 Å high. It was cut from the fcc crystal (a = 3.830 Å in PBEsol), with close-packed rows along x, and its lowest 36 atoms are held. The clean slab was relaxed in each semilocal method, also from one random shake, which found nothing lower by over 0.02 eV. No other reconstruction was tried, whatever the real face does.", "method": {"PBEsol": "Plane-wave PAW in the DFT code, with a cutoff of 420 eV (the middle of a smooth one), 3 × 3 k-points centred on Γ, Gaussian smearing of 0.15 eV extrapolated to zero, and a dipole correction. Sites and saddles were run without spin, unless a test of each found a lower magnetic state. Each site and saddle is converged to 0.03 eV/Å on DFT's own forces, and each saddle's DFT curvature along its path is negative or nearly zero, unless a doubt says otherwise. Forces had an SCF tolerance of 1e-6 eV an atom, which is looser than the default. Each energy had the default, and the program's search for lower electronic states. In a magnetic slab that search keeps the order of the slab's moments.", "r²SCAN+rVV10": "Converged in the same way at its own lattice constant (+0.1%), with a cutoff of 570 eV. Its points began at PBEsol's, and it had no search of its own for other sites or paths.", "RPBE": "Converged in the same way at its own lattice constant (+1.5%), with a cutoff of 420 eV. Its points began at PBEsol's, and it had no search of its own for other sites or paths.", "search": "The learned potential PET-MAD-S v1.6.0 and then PET-OMAD-S v1.0.0, corrected to this case's 14 PBEsol points, proposed the structures. From 9 unlike places it found 2 sites and traced 3 paths between sites. Exchange with the surface's atoms isn't covered. Every energy here is DFT's, but which sites a saddle joins, and the stability of each point in other directions, rest on that corrected potential.", "left_out": "The energies have no zero-point or thermal part, and no spin–orbit coupling. The cell is neutral, and the surface has no defects but those named."}, "known_errors": ["Against 87 measured barriers on flat faces, mostly of metals, r²SCAN+rVV10's median error is 26% (0.08 eV), more often too high than too low, which misses our mark of 20%. Between cases that share an adatom or a substrate and differ by over 0.1 eV, it has the right order in 169 of 186 pairs, with a mean error of 47% of the mean difference. The measurements have errors too, and those of different laboratories sometimes differ severalfold. On the 67 that all three have, the median errors are 25% in r²SCAN+rVV10, 26% in PBEsol and 19% in RPBE.", "Against 26 measured adsorption energies of metal atoms, nearly all on metals, r²SCAN+rVV10's median error is 26% (0.53 eV; always guessing the measured median gives 15%), and it binds too strongly in 21. That misses our mark of 10%.", "A harder search from other starts, begun on another potential, was made for 24 random cases of this sort. It changed none of 31 barriers by over 0.03 eV, and 2 more had a value in only one of the searches. Rearranged structures are only met by chance, and it met one over 0.1 eV below the usual search's lowest in 1 of those cases. In one its lowest site was 1.6 eV (20%) higher.", "In 15 random cases on flat metals, two more layers with a finer k-mesh and more vacuum changed barriers by a mean of 0.01 eV (2% of their mean size) and at most 0.03 eV, and adsorption energies by a mean of 0.04 eV (1% or less of their mean size) and at most 0.14 eV. In 1 case the larger cell gave no barrier. In one more the two cells' lowest sites were unlike structures, 2.8 eV apart.", "In 11 random cases on flat metals, a wider cell changed barriers by a mean of 0.01 eV (3% of their mean size) and at most 0.07 eV, and adsorption energies by a mean of 0.04 eV (1% of their mean size) and at most 0.11 eV. In one more the two cells' lowest sites were unlike structures, 1.1 eV apart."], "meanings": "An adsorption energy is from the clean slab and the free atom, and is negative where the atom binds. A barrier for hopping is the highest saddle on the lowest route that was found from the adatom's lowest site to a copy of it, less that site's energy. A structure counts as rearranged, and not as a site, if an atom of the slab has left its place, or if the adatom lies over 2 Å below where it would touch the slab from above (by covalent radii).", "doubts": ["Some of these results are doubtful; see the notes after them."], "energies_eV": {"barrier for hopping, in the easiest direction": {"PBEsol": 0.439, "r²SCAN+rVV10": 0.415, "RPBE": 0.364}, "barrier for hopping, in any other direction": {"PBEsol": 0.863, "r²SCAN+rVV10": 0.748, "RPBE": 0.623}, "adsorption energy": {"PBEsol": -6.567, "r²SCAN+rVV10": -6.181, "RPBE": -5.42}}, "agreement_between_methods": ["The barrier for hopping spans 0.075 eV among these 3 methods, or 18% of their mean size.", "The adsorption energy spans 1.147 eV among these 3 methods, or 19% of their mean size.", "They agree on the sign of each energy that more than one of them gives."], "rates_per_second": {"about": "At 25, 100, 250 and 400 °C, for crossing one copy of that saddle from the site that its barrier counts from, by transition-state theory with no tunnelling or recrossing. Every method takes PBEsol's prefactors, which treat the adatom alone, on a held slab, as a quantum harmonic oscillator. The prefactors haven't been checked against measurements, and an error of 0.1 eV in a barrier changes a rate 49-fold at 25 °C and 5.6-fold at 400 °C.", "hopping, in the easiest direction": {"prefactor": "1.4e12, 1.4e12, 1.4e12, 1.5e12 (from vibrations of 2.8, 5.0 and 9.9 THz at the site, and 7.7 and 12.3 THz across the saddle)", "PBEsol": "5.2e4, 1.7e6, 8.5e7, 7.5e8", "r²SCAN+rVV10": "1.3e5, 3.5e6, 1.5e8, 1.1e9", "RPBE": "9.6e5, 1.7e7, 4.5e8, 2.7e9", "fastest_over_slowest": "19, 10, 5.3, 3.6"}, "hopping, in any other direction": {"prefactor": "1.2e12, 1.3e12, 1.3e12, 1.3e12 (from vibrations of 2.8, 5.0 and 9.9 THz at the site, and 8.9 and 11.9 THz across the saddle)", "PBEsol": "3.1e-3, 2.8e0, 6.3e3, 4.5e5", "r²SCAN+rVV10": "2.8e-1, 9.9e1, 8.1e4, 3.3e6", "RPBE": "3.6e1, 4.8e3, 1.3e6, 2.8e7", "fastest_over_slowest": "1.1e4, 1.7e3, 2.1e2, 63"}}, "routes_in_PBEsol": {"barrier for hopping, in the easiest direction": "The route runs along the close-packed rows. On the corrected potential the route has 1 move, of 2.7 Å, and advances by (2.7, 0.0) Å.", "barrier for hopping, in any other direction": "The route runs across the close-packed rows. On the corrected potential the route has 2 moves, of 2.0 and 2.0 Å, and advances by (0.0, -3.8) Å."}, "sites_and_saddles_in_PBEsol": {"lowest site": {"place": "a hollow of the trough", "nearest_neighbours_A": "1 Ir at 2.33, 4 Ir at 2.52", "height_over_the_clean_slab's_outermost_atom_A": 1.04, "most_displaced_atom_of_the_slab": "Ir, by 0.12 Å", "adatom's_Bader_charge_e": 0.03, "adatom's_Hirshfeld_moment_muB": 0.0, "change_in_the_work_function_eV": 0.05, "atoms_around_the_adatom_A": "P 0.00 0.00 0.00; Ir 0.00 0.00 -2.33; Ir -1.35 -1.88 -1.00; Ir 1.35 -1.88 -1.00; Ir -1.35 1.88 -1.00; Ir 1.35 1.88 -1.00; Ir -2.75 0.00 -2.23; Ir 2.75 0.00 -2.23"}, "saddle of the hop in the easiest direction": {"energy_over_the_lowest_site_eV": 0.439, "place": "a long bridge, in the trough", "nearest_neighbours_A": "2 Ir at 2.23, 2 Ir at 2.58", "height_over_the_clean_slab's_outermost_atom_A": 1.02, "most_displaced_atom_of_the_slab": "Ir, by 0.10 Å", "adatom's_Bader_charge_e": 0.18, "adatom's_Hirshfeld_moment_muB": 0.0, "change_in_the_work_function_eV": 0.02, "adatom's_rough_share_of_the_motion_along_the_path": 0.97, "atoms_around_the_adatom_A": "P 0.00 0.00 0.00; Ir 0.00 2.01 -0.98; Ir 0.00 -2.01 -0.98; Ir 1.37 0.00 -2.18; Ir -1.38 0.00 -2.18; Ir 2.75 -1.95 -1.00; Ir 2.75 1.95 -1.00; Ir -2.76 1.95 -1.00; Ir -2.76 -1.95 -1.00; Ir 0.00 1.93 -3.62; Ir 0.00 -1.93 -3.62"}, "saddle of the hop in another direction": {"energy_over_the_lowest_site_eV": 0.863, "place": "0.7 Å from a short bridge, on a row", "nearest_neighbours_A": "2 Ir at 2.20", "height_over_the_clean_slab's_outermost_atom_A": 1.61, "most_displaced_atom_of_the_slab": "Ir, by 0.12 Å", "adatom's_Bader_charge_e": 0.23, "adatom's_Hirshfeld_moment_muB": 0.0, "change_in_the_work_function_eV": 0.03, "adatom's_rough_share_of_the_motion_along_the_path": 0.99, "atoms_around_the_adatom_A": "P 0.00 0.00 0.00; Ir 1.44 -0.65 -1.53; Ir -1.44 -0.65 -1.53; Ir 0.00 1.26 -2.82; Ir 1.35 3.16 -1.60; Ir -1.35 3.16 -1.60; Ir 0.00 -2.60 -2.80; Ir -2.72 1.25 -2.80; Ir 2.72 1.25 -2.80"}}, "clean_surface": {"work_function_eV": {"PBEsol": 5.07, "r²SCAN+rVV10": 5.05, "RPBE": 4.83}, "top_layer's_d_band_centre_from_the_Fermi_level_eV": {"PBEsol": {"Ir": -2.09}}, "largest_Hirshfeld_moment_of_an_atom_muB": {"PBEsol": 0.0, "r²SCAN+rVV10": 0.41, "RPBE": 0.0}}, "free_atom": {"moment_muB": {"PBEsol": 3.0, "r²SCAN+rVV10": 3.0, "RPBE": 3.0}}, "notes_on_the_results": {"doubts": ["For the lowest site, saddle of the hop in the easiest direction, saddle of the hop in another direction and clean slab, the program warned in r²SCAN+rVV10 that it couldn't confirm the electronic state as the lowest.", "The clean slab is magnetic in r²SCAN+rVV10 (up to 0.41 μB on an atom), but not in PBEsol and RPBE. That magnetism may be an error of the functional, which its values then carry."]}, "run_times": ["r²SCAN+rVV10 relaxation of a bulk metal in the DFT code (1 atoms): 12 s on 8 vCPUs (AMD EPYC).", "r²SCAN+rVV10 relaxation of a clean slab (84 atoms): 2,723 s on 16 vCPUs (AMD EPYC).", "PBEsol relaxation of a bulk metal in the DFT code (1 atoms): 8 s on 8 vCPUs (AMD EPYC).", "PBEsol relaxation of a clean slab, 2 runs (84 atoms): 101 to 340 s each on 16 vCPUs (AMD EPYC).", "search for sites and paths on the learned potential PET-MAD-S v1.6.0 (85 atoms): 119 s on 8 vCPUs (Intel Xeon).", "PBEsol single points that steer the search in the DFT code, 2 runs (85 atoms): 11 to 16 s each on one H100.", "search for sites and paths on the learned potential PET-OMAD-S v1.0.0, corrected to the DFT points so far, 2 runs (85 atoms): 146 to 321 s each on 8 vCPUs (AMD EPYC, Intel Xeon).", "PBEsol points that settle a minimum, and its search for lower states, in the DFT code (85 atoms): 34 s on one H100.", "PBEsol points that settle a saddle, and its search for lower states, in the DFT code, 2 runs (85 atoms): 37 to 39 s each on one H100.", "PBEsol single point of a clean slab, with the search for lower states, in the DFT code (84 atoms): 331 s on 16 vCPUs (AMD EPYC).", "PBEsol states of a free atom in the DFT code (1 atoms): 12 s on 8 vCPUs (AMD EPYC).", "PBEsol single points for the adatom's vibrations in the DFT code, 3 runs (85 atoms): 20 to 33 s each on one H100.", "r²SCAN+rVV10 single point of a clean slab, with the search for lower states, in the DFT code (84 atoms): 2,561 s on 16 vCPUs (AMD EPYC).", "r²SCAN+rVV10 states of a free atom in the DFT code (1 atoms): 82 s on 8 vCPUs (Intel Xeon).", "r²SCAN+rVV10 points that settle a minimum, and its search for lower states, in the DFT code (85 atoms): 89 s on one H100.", "r²SCAN+rVV10 points that settle a saddle, and its search for lower states, in the DFT code, 2 runs (85 atoms): 112 to 113 s each on one H100.", "RPBE relaxation of a bulk metal in the DFT code (1 atoms): 9 s on 8 vCPUs (AMD EPYC).", "RPBE relaxation of a clean slab, 2 runs (84 atoms): 121 to 388 s each on 16 vCPUs (AMD EPYC).", "RPBE single point of a clean slab, with the search for lower states, in the DFT code (84 atoms): 353 s on 16 vCPUs (AMD EPYC).", "RPBE states of a free atom in the DFT code (1 atoms): 13 s on 8 vCPUs (AMD EPYC).", "RPBE points that settle a minimum, and its search for lower states, in the DFT code (85 atoms): 33 s on one H100.", "RPBE points that settle a saddle, and its search for lower states, in the DFT code, 2 runs (85 atoms): 38 to 44 s each on one H100."]}